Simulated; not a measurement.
{"molecule": "ZrEt", "what": "The cross section and rate for the ionisation of ethylzirconium by electrons, with its polarisability, in the gas", "formula": "C2H5Zr", "ligands": {"Et": "ethyl"}, "about": "Each species is calculated as one molecule in vacuum, in its lowest form found. Molecules are chosen to fill series, and some have never been made.", "series": ["The ions of MEt, in the gas", "The ions of ZrX, in the gas", "The ions of ZrEtClₙ, in the gas"], "method": {"structure": "The lowest form found of the neutral, a doublet, from starts that the learned potential OrbMol-v2 proposed. It was relaxed in ωB97X-D3(BJ), in PySCF.", "cross_section": "The binary-encounter-Bethe (BEB) model of Kim and Rudd (Phys. Rev. A 50, 3954), a formula with no fitted constant, on the binding and kinetic energies of Hartree–Fock orbitals from PySCF 2.15.1. Those are in def2-TZVP. The level with the largest share (78%) of the orbital that ωB97X-D3(BJ)'s ion lacks is moved to ωB97M-V's vertical ionisation energy, as is any that lies above that, and the others keep Hartree–Fock's energies, which are often too deep. The rates depend strongly on those levels, so they're rougher than the peak. It's the total over all the ions that a collision gives, but leaves out excitation followed by autoionisation. Orbitals of like energies are listed together. Atoms beyond Ne have that basis uncontracted, and SBKJC core potentials, after Huo and Kim (Chem. Phys. Lett. 319, 576). Ionisation from those cores is left out.", "on_G₀W₀'s_levels": "The same sum, on ωB97X-D3(BJ)'s orbitals in that basis, with their binding energies from PySCF's G₀W₀ (density-fitted, by analytic continuation), and with no level moved. Each estimates a band of the photoelectron spectrum, without spin–orbit coupling, though beyond about 20 eV a real band often breaks up into satellites. Levels that DFT puts deeper than 40 eV only keep DFT's energies, and are marked so. A level's make-up is Löwdin's, in the free atoms' orbitals. Each spin has levels of its own, which only roughly stand for the ion's multiplets.", "dipole_and_polarisability": "ωB97M-V without its VV10 term, in PySCF, with all electrons in x2c-TZVPPall and diffuse functions. The polarisability is the electronic part alone, from the dipole in small static fields."}, "checks_against_measurements": ["On 1 measured peak cross section of a transition metal's compound, BEB on Hartree–Fock's levels is off by 0.30 Å² (2.0%), but that is too few to judge. BEB on G₀W₀'s levels is off by 9.7%.", "The rates, and the cross sections away from the peak, aren't checked.", "On 23 measured first photoelectron bands of transition metals' compounds (mostly closed shells), G₀W₀ is off by a mean of 0.25 eV (2.6%) and at most 0.7 eV, which passes the limit of 5% that was set beforehand. Their deeper levels aren't checked.", "On 16 measured polarisabilities (of hydrides, halides, three metallocenes and OsO4), ωB97M-V is off by a mean of 0.31 Å³ (3.6%), which passes the limit of 6% that was set beforehand, as do its trends. It had no case like this one, so this counts as unchecked."], "doubts": ["Some of these results are doubtful; see the notes after them."], "vertical_ionisation_energy_eV": {"ωB97M-V": 6.11, "PBE0-D3(BJ)": 5.96, "r²SCAN-D4": 6.01, "B2GP-PLYP-D3(BJ)": 5.99, "CCSD(T)": 6.2}, "Hartree–Fock_orbitals_[binding_eV,kinetic_eV,electrons]": [[5.9, 10.9, 1, "moved to the ionisation energy"], [6.8, 14.8, 1], [8.8, 38.3, 1], [10.2, 34.0, 2], [13.4, 27.3, 2], [14.0, 31.7, 2], [15.6, 25.4, 2], [16.4, 23.8, 2], [22.5, 33.7, 2], [27.4, 34.7, 2], [39.9, 41.7, 2], [41.2, 40.8, 2], [42.1, 40.7, 2], [68.5, 27.7, 2], [305.0, 435.9, 4]], "BEB_cross_section_Å²": {"8 eV": 1.08, "10 eV": 2.34, "12 eV": 3.6, "15 eV": 5.21, "20 eV": 7.67, "30 eV": 10.5, "50 eV": 12.1, "70 eV": 12.0, "100 eV": 11.2, "200 eV": 8.46, "500 eV": 4.81, "1000 eV": 2.88}, "its_peak": {"eV": 58, "Å²": 12.2}, "BEB_rate_coefficient_for_Maxwellian_electrons_m³_per_s": {"kT = 2 eV": {"value": 2.6e-15, "with_the_methods'_highest_and_lowest_ionisation_energies": [2.5e-15, 2.8e-15]}, "kT = 3 eV": {"value": 1.1e-14, "with_the_methods'_highest_and_lowest_ionisation_energies": [1e-14, 1.1e-14]}, "kT = 5 eV": {"value": 3.8e-14, "with_the_methods'_highest_and_lowest_ionisation_energies": [3.8e-14, 4e-14]}, "kT = 10 eV": {"value": 1.3e-13, "with_the_methods'_highest_and_lowest_ionisation_energies": [1.3e-13, 1.3e-13]}}, "on_G₀W₀'s_levels": {"G₀W₀_levels_[binding_eV,kinetic_eV,electrons,make-up]": [[5.9, 12.1, 1, "82% Zr 5s"], [6.5, 14.3, 1, "77% Zr 5s"], [6.9, 38.1, 1, "97% Zr 4d"], [9.4, 34.9, 2, "58% C 2p, 22% Zr 4d"], [12.6, 28.1, 2, "51% C 2p, 46% H 1s"], [13.1, 32.3, 2, "76% C 2p"], [14.5, 26.0, 2, "65% C 2p, 29% H 1s"], [15.2, 24.3, 2, "63% C 2p, 31% H 1s"], [19.9, 34.6, 2, "38% C 2s, 36% H 1s"], [23.8, 35.6, 2, "60% C 2s, 30% H 1s"], [36.8, 41.1, 4, "98% Zr 4p"], [37.7, 41.1, 2, "100% Zr 4p"], [60.6, 27.9, 2, "98% Zr 4s", "DFT's"], [279.1, 435.5, 4, "99% C 1s", "DFT's"]], "BEB_cross_section_Å²": {"8 eV": 1.48, "10 eV": 3.06, "12 eV": 4.49, "15 eV": 6.41, "20 eV": 9.19, "30 eV": 12.2, "50 eV": 13.9, "70 eV": 13.7, "100 eV": 12.7, "200 eV": 9.51, "500 eV": 5.36, "1000 eV": 3.2}, "its_peak": {"eV": 56, "Å²": 13.9}, "BEB_rate_coefficient_for_Maxwellian_electrons_m³_per_s": {"kT = 2 eV": 3.4e-15, "kT = 3 eV": 1.3e-14, "kT = 5 eV": 4.7e-14, "kT = 10 eV": 1.5e-13}, "agreement": "Its first level, at 5.90 eV, is 3% below ωB97M-V's vertical ionisation energy without its spin–orbit shift. Its peak is 15% above that on Hartree–Fock's levels, and its rate at kT = 3 eV is 27% above theirs."}, "in_ωB97M-V": {"dipole_moment_D": 0.17, "mean_polarisability_Å³": 20.9}, "atoms_in_ωB97X-D3(BJ)_Å": "Zr 0.000 0.000 0.000; C 0.902 0.739 -2.997; C 0.717 1.279 -1.577; H -0.039 0.359 -3.405; H 1.619 -0.086 -3.019; H 1.268 1.509 -3.684; H -0.002 2.116 -1.548; H 1.662 1.667 -1.160", "notes_on_the_results": {"doubts": ["The methods disagree on the spin of ZrEt: the quartet is lower in PBE0-D3(BJ) and r²SCAN-D4, by up to 0.14 eV. The relaxed ZrEt is taken as the doublet in every method."]}, "run_times": ["ωB97X-D3(BJ) relaxations of a neutral species, with its vibrations, and its single points in four functionals and with spin–orbit coupling, and its ions at that structure, its Hartree–Fock orbitals and its dipole in small fields, in PySCF (8 atoms): 2,301 s on 4 vCPUs (AMD EPYC).", "ωB97X-D3(BJ) single points of a neutral and its cation, with the neutral's Hartree–Fock orbitals and G0W0 levels, in PySCF (8 atoms): 30 s on 4 vCPUs (Intel Xeon)."]}